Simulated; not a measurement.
{"formula": "Ca2Ir4GeP3", "space_group": "P-4m2", "property": "orbital make-up of the electronic states", "method": {"name": "r²SCAN, with Löwdin's projections of the states", "program": "our DFT code", "known_error": "In our tests on 61 crystals, our DFT code and VASP agreed within 0.05 eV on a centre and 1 point on a share nine times in ten, but another choice of orbitals often changes a share by 10 to 60% of itself, and typically moves a centre by 0.1 eV, or by 0.3 for an early metal's d and 0.7 for a metal's p."}, "notes": ["Our DFT code projects the states on free atoms' orbitals, made orthogonal by Löwdin's method, and our own script averages over energy, so counts and shares are approximate.", "A shell's centre is the mean energy of the middle 80% of its filled states, over all its element's atoms, and its marks are the means around their 10% and 90% points. Its count includes its share of the bonds, so a formally empty shell has one too.", "Energies are from the Fermi level, and states are counted down to −12 eV, or −17 for Ge 4s, Ge 4p and P 3p. A shell may have gaps between its marks, so its centre is a mean and needn't be a level. Weight in a distant band can pull a mark far out, and the centre too.", "Densities of states are of both spins, and are converged to about 5%, except beside narrow peaks and in dips. Those at the Fermi level are averaged over about 0.1 eV, so beside a steep edge they take in its tail.", "The rest of the states lies in shells that aren't named, such as most elements' outer s, or in no orbital, as between the atoms. Most metals' empty p shells aren't projected on, so their neighbours' counts and shares take in part of that weight.", "The empty d shell of Ca is projected on for the shares, and not for the counts.", "The d shell of Ca is wide enough to take in part of the neighbours' states, so its weight at the Fermi level can be too high.", "These states are calculated without spin–orbit coupling, which would split Ir 5d."], "structure": {"cell": {"a": 4.092, "c": 9.815}, "sites": [["Ca", "2g", 0, 0.5, 0.2532], ["Ir", "1a", 0, 0, 0], ["Ir", "1b", 0.5, 0.5, 0], ["Ir", "2g", 0, 0.5, 0.6306], ["Ge", "1c", 0.5, 0.5, 0.5], ["P", "1d", 0, 0, 0.5], ["P", "2g", 0, 0.5, 0.8656]], "relaxed_in": "r²SCAN", "starting_structure": "a calculated one from the Alexandria database"}, "values": {"filled_shells": {"Ir 5d": {"electrons_per_atom": 8.0, "centre_eV": -3.65, "lower_mark_eV": -6.4, "upper_mark_eV": -1.4}, "Ge 4s": {"electrons_per_atom": 1.4, "centre_eV": -9.75, "lower_mark_eV": -12.2, "upper_mark_eV": -3.7}, "Ge 4p": {"electrons_per_atom": 2.9, "centre_eV": -4.43, "lower_mark_eV": -8.8, "upper_mark_eV": -0.7}, "P 3p": {"electrons_per_atom": 3.7, "centre_eV": -5.39, "lower_mark_eV": -7.5, "upper_mark_eV": -1.2}}, "states_at_the_fermi_level_per_eV_per_atom": 0.29, "mean_states_per_eV_per_atom_in_ranges_from_the_fermi_level": {"−1.5 to 0 eV": 0.42, "−0.3 to 0 eV": 0.3, "0 to 0.3 eV": 0.34, "0 to 1.5 eV": 0.42}, "shares_at_the_fermi_level_percent": {"Ir 5d": 40, "P 3p": 20, "Ca 3d": 16, "Ge 4p": 11, "Ge 4s": 1, "the rest": 11}, "states_at_the_fermi_level_per_eV_per_atom_of_its_element": {"Ca 3d": 0.23, "Ir 5d": 0.3, "Ge 4s": 0.033, "Ge 4p": 0.34, "P 3p": 0.2}}, "ground_state": {"method": "r²SCAN", "program": "our DFT code", "energy_above_hull_meV_per_atom": 105, "magnetic_order": "none"}, "notes_on_the_results": {"notes": ["Within 1.5 eV of the Fermi level the density of states, per eV and atom and averaged over about 0.1 eV, is highest (0.70) at +0.75 eV. It stays above half of that from +0.18 to +1.08 eV. Within 1.5 eV of the Fermi level it is lowest (0.22) at +1.45 eV."]}, "run_times": {"this_property": ["Our DFT code, r²SCAN single point with density of states, 2 runs (10 atoms, 324 k-points, 1,792-point k-mesh for the density of states): 23 to 24 s each on 16 vCPUs (AMD EPYC).", "Of these, the runs added for the analysis of the shells (methods run: r²SCAN) used 6.4 vCPU-minutes.", "Of these, the runs added for the analysis of the Fermi level (methods run: r²SCAN) used 6.1 vCPU-minutes.", "A calculation may also rest on runs that weren't added for it."]}}